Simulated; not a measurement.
{"formula": "Y2Cu2In3", "space_group": "C2/m", "property": "Bader charges", "method": {"name": "r²SCAN, with Bader's analysis of the density", "program": "our DFT code", "known_error": "In our tests on over 100 crystals, our DFT code's and VASP's mean charges of an element differed by 0.01 e in the median, and by about 0.3 e at most, in perchlorates, where our DFT code's match a calculation with all the electrons."}, "notes": ["Sites are numbered by element in the order of the structure's list, and are given only where an element's atoms differ by 0.05 e or more.", "A Bader charge is not an oxidation state: in a salt it's usually smaller, and in an alloy it also counts how the atoms share the space.", "Our own script averages the atoms' charges, and gives any maximum of the density on a bond between two like atoms of a non-metal or metalloid to those atoms.", "Electrons between the atoms, as in an electride, count as an atom's unless the density has a maximum there."], "structure": {"cell": {"a": 10.661, "b": 4.25, "c": 7.308, "beta": 115.32}, "sites": [["Y", "4i", 0.3546, 0, 0.2081], ["Cu", "4i", 0.3504, 0, 0.7908], ["In", "2a", 0, 0, 0], ["In", "4i", 0.1244, 0, 0.446]], "relaxed_in": "r²SCAN", "starting_structure": "a calculated one from the Alexandria database"}, "values": {"mean_charges_e": {"Y": 1.58, "Cu": -0.9, "In": -0.46}, "charges_of_unlike_sites_e": {"In1": -0.61, "In2": -0.38}, "mean_basin_volumes_Å3": {"Y": 17.3, "Cu": 19.7, "In": 25.2}}, "ground_state": {"method": "r²SCAN", "program": "our DFT code", "energy_above_hull_meV_per_atom": 64, "magnetic_order": "none"}, "run_times": {"this_property": ["Our DFT code, r²SCAN single point with Bader charges (7 atoms, 672 k-points): 12 s on 16 vCPUs (AMD EPYC)."]}}